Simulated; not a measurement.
{"formula": "RbBa2VF8", "space_group": "P2/m", "property": "magnetic ground state among collinear orders", "method": {"name": "r²SCAN+U (U = 1 eV on V)", "program": "dft", "known_error": "On oxides and halides with a U in our tests, it told rightly whether a magnet has a net moment or is an antiferromagnet in 158 of 184, missed measured ordered moments by 0.3 μB on average, and gave an order to 10 of 11 that really have none. Its competing phases and elements may have used any of our builds. Put on one zero, their energies agreed within 0.13 meV per atom in nine of ten, but about one magnetic run in fifty ended in another state."}, "notes": ["The moments are spins alone, and a site's is that within a sphere whose radius is about 0.4 of its atom's shortest bond.", "In our tests on five chlorides and bromides, the gap in r²SCAN with a U was up to 1.5 eV too narrow. We have tested no fluoride, whose gap may be several eV too narrow."], "caution": "Some of these results are doubtful; see the notes after them.", "values": {"magnetic_order": "ferromagnetic", "kind_of_order_is_decided_in_this_method": false, "net_moment_μB_per_formula_unit": 2.0, "magnetisation_T": 0.11, "site_moments_μB": {"V": 1.54}}, "structure": {"cell": {"a": 4.554, "b": 8.333, "c": 5.67, "beta": 99.75}, "sites": [["Rb", "1a", 0, 0, 0], ["Ba", "2l", 0.5, 0.2585, 0.5], ["V", "1b", 0, 0.5, 0], ["F", "2m", 0.4307, 0, 0.7244], ["F", "2n", 0.3901, 0.5, 0.198], ["F", "4o", 0.0675, 0.3236, 0.7785]], "relaxed_in": "r²SCAN+U (U = 1 eV on V)", "starting_structure": "a calculated one from the Alexandria database"}, "ground_state": {"method": "r²SCAN+U", "program": "dft", "energy_above_hull_meV_per_atom": 97}, "notes_on_the_results": {"notes": ["The lowest orders that were compared lie within 1 meV per magnetic atom of each other, so in this method the crystal would order only below about 10 K, if at all, unless other pairs of spins couple more strongly.", "The magnetic order is undecided, since the lowest states are too close to rank with confidence. One of them has opposed spins and no net moment, and the values are for another.", "This is the lowest state found from nine collinear starts. With the full k-points, and relaxed only where that promised a gain, the best other state, in which the share of V–V pairs that are opposed is none at 4.55 Å, none at 5.67 Å and all at 8.33 Å, lies within 0.1 meV per V of it.", "The electrons with a U may settle in several states, and this is the lowest that a search found in this cell."]}}